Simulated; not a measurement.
{"formula": "C17H13FO4S", "space_group": "P-1", "property": "orbital make-up of the electronic states", "method": {"name": "r²SCAN+rVV10, with Löwdin's projections of the states", "program": "our DFT code", "known_error": "In our tests on 61 crystals, our DFT code and VASP agreed within 0.05 eV on a centre and 1 point on a share nine times in ten, but another choice of orbitals often changes a share by 10 to 60% of itself, and typically moves a centre by 0.1 eV, or by 0.3 for an early metal's d and 0.7 for a metal's p."}, "notes": ["Our DFT code projects the states on free atoms' orbitals, made orthogonal by Löwdin's method, and our own script averages over energy, so counts and shares are approximate.", "A shell's centre is the mean energy of the middle 80% of its filled states, over all its element's atoms, and its marks are the means around their 10% and 90% points. Its count includes its share of the bonds, so a formally empty shell has one too.", "Energies are from the valence-band top, and states are counted down to −12 eV. A shell may have gaps between its marks, so its centre is a mean and needn't be a level. Weight in a distant band can pull a mark far out, and the centre too.", "The shares of the highest filled and the lowest empty state are means over any states that are degenerate with them. Those within 0.3 eV can differ, since a flatter band nearby can outweigh that state.", "The rest of the states lies in shells that aren't named, such as most elements' outer s, or in no orbital, as between the atoms.", "The remaining notes are on the crystal's structure and ground state.", "In a crystal of molecules, the gap in r²SCAN+rVV10 was typically 35 to 45% narrower than by G₀W₀ in our tests."], "caution": "Some of these results are doubtful; see the notes after them.", "structure": {"cell": {"a": 6.966, "b": 9.469, "c": 10.525, "alpha": 92.81, "beta": 96.46, "gamma": 104.61}, "sites": [["C", "2i", 0.0964, 0.3706, 0.3945], ["C", "2i", 0.1689, 0.748, 0.312], ["C", "2i", 0.1946, 0.0958, 0.8586], ["C", "2i", 0.2008, 0.7392, 0.1856], ["C", "2i", 0.2099, 0.0411, 0.7367], ["C", "2i", 0.2349, 0.6609, 0.9876], ["C", "2i", 0.229, 0.8902, 0.3692], ["C", "2i", 0.2437, 0.3592, 0.3013], ["C", "2i", 0.2529, 0.2456, 0.8875], ["C", "2i", 0.2797, 0.1358, 0.6436], ["C", "2i", 0.2894, 0.0765, 0.5158], ["C", "2i", 0.2865, 0.8613, 0.122], ["C", "2i", 0.3155, 0.0144, 0.3084], ["C", "2i", 0.3262, 0.3428, 0.7999], ["C", "2i", 0.3377, 0.2868, 0.6777], ["C", "2i", 0.3475, 0.0015, 0.179], ["C", "2i", 0.3537, 0.1337, 0.4053], ["H", "2i", 0.0394, 0.6104, 0.6564], ["H", "2i", 0.0504, 0.2691, 0.4407], ["H", "2i", 0.1001, 0.6546, 0.3612], ["H", "2i", 0.122, 0.6196, 0.905], ["H", "2i", 0.1608, 0.4598, 0.4689], ["H", "2i", 0.1405, 0.0232, 0.9304], ["H", "2i", 0.1706, 0.9238, 0.714], ["H", "2i", 0.1815, 0.2736, 0.2236], ["H", "2i", 0.3004, 0.4624, 0.2591], ["H", "2i", 0.3675, 0.6199, 0.9822], ["H", "2i", 0.3676, 0.46, 0.8239], ["H", "2i", 0.392, 0.3624, 0.6079], ["H", "2i", 0.4199, 0.094, 0.1299], ["O", "2i", 0.1512, 0.6167, 0.1027], ["O", "2i", 0.2121, 0.9278, 0.4933], ["O", "2i", 0.2924, 0.8172, -0.0031], ["O", "2i", 0.3982, 0.6853, 0.7215], ["S", "2i", 0.4678, 0.3173, 0.3799], ["F", "2i", 0.2364, 0.3, 1.006]], "relaxed_in": "r²SCAN+rVV10", "starting_structure": "a measured one from the Crystallography Open Database"}, "values": {"filled_shells": {"C 2p": {"electrons_per_atom": 2.7, "centre_eV": -5.93, "lower_mark_eV": -10.3, "upper_mark_eV": -1.9}, "H 1s": {"electrons_per_atom": 0.7, "centre_eV": -6.52, "lower_mark_eV": -10.6, "upper_mark_eV": -3.9}, "O 2p": {"electrons_per_atom": 4.3, "centre_eV": -5.29, "lower_mark_eV": -9.5, "upper_mark_eV": -1.6}, "S 3p": {"electrons_per_atom": 2.8, "centre_eV": -5.8, "lower_mark_eV": -9.5, "upper_mark_eV": -1.7}, "F 2p": {"electrons_per_atom": 5.2, "centre_eV": -6.96, "lower_mark_eV": -10.0, "upper_mark_eV": -4.3}}, "shares_within_0.3_eV_of_the_valence_band_top_percent": {"C 2p": 74, "O 2p": 21, "H 1s": 3, "F 2p": 1, "the rest": 1}, "shares_within_0.3_eV_of_the_conduction_band_bottom_percent": {"C 2p": 83, "O 2p": 7, "S 3p": 2, "F 2p": 2, "H 1s": 1, "the rest": 5}, "shares_of_the_highest_filled_state_percent": {"C 2p": 72, "O 2p": 22, "H 1s": 3, "F 2p": 1, "S 3p": 1, "the rest": 1}, "shares_of_the_lowest_empty_state_percent": {"C 2p": 84, "O 2p": 7, "S 3p": 2, "F 2p": 1, "H 1s": 1, "the rest": 5}}, "ground_state": {"method": "r²SCAN+rVV10", "program": "our DFT code", "energy_above_hull_meV_per_atom": 278, "magnetic_order": "none"}, "notes_on_the_results": {"notes": ["What a shell has below the lowest energy that is counted, as in the 2s bands of N, O and F, is left out, so its count can be short. That limit may run through a band here, so the marks and centres of C 2p and H 1s may depend on it.", "The remaining notes are on the crystal's structure and ground state.", "Its volume ends 5% smaller than in the measured structure from which it began. The calculation leaves out thermal and zero-point expansion."]}, "run_times": {"this_property": ["Our DFT code, r²SCAN+rVV10 single point with density of states (72 atoms, 36 k-points, 324-point k-mesh for the density of states): 5.5 min on 16 vCPUs (Intel Xeon)."]}}